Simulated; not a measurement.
{"formula": "MgPt6Sn", "space_group": "P4/mmm", "property": "optical response and colour of a metal", "method": {"name": "r²SCAN", "program": "dft", "known_error": "In our tests on 21 metals, its reflectance near 633 nm missed the measured one by 4 percentage points in the median, but by 19 to 28 in copper, TiN and AuAl₂, and in an earlier test by 38 in VN."}, "notes": ["The spectrum is that of independent particles, without local fields or spin–orbit coupling. The free electrons' damping isn't calculated, but taken as 0.1 eV. The transitions between bands are smeared by 0.1 eV, and their lifetimes, which would smooth peaks and dips, are left out.", "A reflectance is a flat surface's at normal incidence, and the colour is that of its mirror reflection in daylight. They and ε are means over polarisations. The film is free-standing and has that mean ε, and the sunlight is AM1.5G. The sphere is far smaller than the wavelength, and a value for a range is a mean over photon energy.", "The lowest plasmon is taken as the first energy at which ε₁ rises through zero with an ε₂ under 2, or under 5 if that zero is sharp. The strongest peak of energy loss can lie far higher. Over 8 eV ε₁ often grazes zero, so the plasmon can be many eV wide, and another zero could have counted. Its energy hasn't been tested against measurement."], "structure": {"cell": {"a": 3.974, "c": 7.96}, "sites": [["Mg", "1a", 0, 0, 0], ["Pt", "1c", 0.5, 0.5, 0], ["Pt", "1d", 0.5, 0.5, 0.5], ["Pt", "4i", 0, 0.5, 0.2436], ["Sn", "1b", 0, 0, 0.5]], "relaxed_in": "r²SCAN", "starting_structure": "a calculated one from the Open Quantum Materials Database"}, "values": {"unscreened_plasma_energy_of_free_electrons_eV": 4.41, "polarisation_of_plasmon_and_onset": "none, as they are those of the mean ε", "lowest_plasmon_eV": 19.14, "interband_onset_eV": null, "reflectance_percent": {"450 nm": 65, "550 nm": 63, "633 nm": 60, "650 nm": 60}, "permittivity_at_633_nm": {"ε1": 3.8, "ε2": 34}, "interband_ε2": {"0.5 eV": 22, "0.75 eV": 33, "1 eV": 31, "1.25 eV": 24, "1.5 eV": 31, "2 eV": 33, "3 eV": 14, "5 eV": 6.8}, "colour_CIELAB": {"L*": 83, "a*": -3, "b*": -2, "C*": 4}, "sunlight_absorbed_by_an_opaque_piece_percent": 39, "daylight_through_a_10_nm_film_percent": 12, "width_of_hyperbolic_range_eV": 0.0, "absorption_of_a_small_sphere_in_water_um2_per_um3": {"400 to 700 nm": 11, "700 to 1350 nm": 3.8}, "mean_interband_ε2_from_800_to_2500_nm": 28}, "ground_state": {"method": "r²SCAN", "program": "dft", "energy_above_hull_meV_per_atom": 0, "magnetic_order": "none"}, "notes_on_the_results": {"notes": ["The free electrons' plasma energy is 4.41 eV (4.4 across c and 4.5 along c). The mean ε₁ first rises through zero at 0.72 eV, but with an ε₂ of 36 that is too damped to count as a plasmon. The lowest zero that is sharp, or has little loss, is the plasmon at 19.14 eV.", "Up to 8 eV, the mean ε₂ of the transitions between bands has local peaks of 35 at 0.9 eV and 38 at 1.7 eV. It is already over 1 at 0.3 eV, the lowest energy that is looked at, so no onset is given. A clear window, in which it stays under 1 just above the plasmon, is looked for only where the plasmon lies under 5 eV.", "At 633 nm, depending on the polarisation, it reflects 62% across c and 56% along c, a contrast of 6 points.", "The absorption of a small sphere of it in water has no strong, clear peak between 0.5 and 5 eV, but rises to 75 μm² per μm³ by 5 eV. The sphere's plasmon needs ε₁ near −3.5 and a small ε₂.", "From 0.92 eV to 1.23 eV, ε₁ is negative for one polarisation and positive for another, and that is the widest of several such stretches. But to count as hyperbolic it has to be larger in size than ε₂ in both, and no such range is 0.05 eV wide. Within that stretch it comes nearest at 1.04 eV, where ε is 6.2 + 28i across c and −3.2 + 39i along c."]}, "run_times": {"this_property": ["r²SCAN single point with independent-particle optics (8 atoms, 486 k-points, 69 empty bands, k·p interpolation between the k-points): 16 min on 4 vCPUs (AMD EPYC)."]}}